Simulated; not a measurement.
{"formula": "RbK2PaF8", "space_group": "I-4m2", "property": "effective masses", "method": {"name": "r²SCAN without spin–orbit coupling or phonons, as the bare bands' conductivity masses, averaged over each edge's carriers at 300 K", "program": "The DFT code and BoltzTraP2 26.3.1"}, "notes": ["A carrier's mass is the harmonic mean over directions.", "The distance to the next band is the least at one k-point, among the states within 0.1 eV of the edge.", "Values are capped at 50 mₑ. A heavier mass is only rough, and the interpolation's noise can make it far too light.", "In reality an actinide's 5f bands are much changed by spin–orbit coupling and by correlation, which are left out, so the figures for any edge that is made of them are only a rough guide.", "Coordinates of k are in the reciprocal axes of the conventional cell.", "The remaining notes are on the crystal's structure and ground state.", "Few compounds of Pa have been made, so a missing competing phase is likelier than usual.", "Where empty 5f levels set the gap, that in r²SCAN can be far narrower than a hybrid functional's, and we haven't tested it against measurement.", "With spin–orbit coupling a gap in r²SCAN is usually too narrow, so it needn't be nearer the real one than the gap without."], "caution": "Some of these results are doubtful; see the notes after them.", "structure": {"cell": {"a": 5.965, "c": 12.114}, "sites": [["Rb", "2a", 0, 0, 0], ["K", "2b", 0, 0, 0.5], ["K", "2c", 0, 0.5, 0.25], ["Pa", "2d", 0, 0.5, 0.75], ["F", "16j", 0.212, 0.2828, 0.6445]], "relaxed_in": "r²SCAN", "starting_structure": "a calculated one from the Alexandria database"}, "values": {"electron_mass_mₑ": "over 50", "electron_masses_by_direction_mₑ": {"in the ab plane": "over 50", "along c": "over 50"}, "electron_density_of_states_mass_mₑ": "over 50", "conduction_bottom_at": "Γ", "distance_to_the_next_conduction_band_eV": 0.0, "hole_mass_mₑ": 16, "hole_masses_by_direction_mₑ": {"in the ab plane": 12, "along c": "over 50"}, "hole_density_of_states_mass_mₑ": 15, "effective_density_of_valence_states_at_300_K_per_cm3": 1.4e+21, "valence_top_at": "zone-boundary point k = (0, 0, 1)", "distance_to_the_next_valence_band_eV": 0.01}, "ground_state": {"method": "r²SCAN", "program": "dft", "energy_above_hull_meV_per_atom": 6, "magnetic_order": "none"}, "notes_on_the_results": {"notes": ["Electrons, whose edge lies at Γ: 220 mₑ in the ab plane and 670 along c, with a harmonic mean of 280. Their density-of-states mass, with all bands and valleys, is 67 mₑ. At the edge's own wavevector, the next band lies 0.03 eV higher. Among the states within 0.1 eV of the edge, that vertical distance falls to zero.", "Holes, whose edge lies at the zone-boundary point k = (0, 0, 1): 11.5 mₑ in the ab plane and 90 along c, with a harmonic mean of 16.2. Their density-of-states mass, with all bands and valleys, is 14.7 mₑ. At the edge's own wavevector, the next band lies 0.13 eV lower. Among the states within 0.1 eV of the edge, that vertical distance falls to about 0.01 eV.", "With spin–orbit coupling the conduction bottom is at the zone-boundary point k = (0.5, 0, 0.5), so the electrons' masses may differ from these."], "on_the_method": {"known_error": "We have no test on bands as narrow as its electrons' and holes', whose masses depend strongly on the functional, and whose real carriers often hop as small polarons."}}, "run_times": {"this_property": ["r²SCAN single point with band energies (12 atoms, 75 k-points, bands at 30 k-points): 8 s on 4 vCPUs (AMD EPYC).", "r²SCAN single point with band energies, 3 runs (12 atoms, 75 k-points): from 24 s (bands at 126 k-points) to 41 s (bands at 320 k-points) on 16 vCPUs (Intel Xeon), summing to 93 s.", "BoltzTraP2, band interpolation and Boltzmann transport (12 atoms, 11 bands, 120 irreducible k-points): 8 s on 4 vCPUs (AMD EPYC).", "Together these used 26 vCPU-minutes."]}}